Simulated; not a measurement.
{"formula": "La2CoHfO6", "space_group": "P2_1/c", "property": "Bader charges", "method": {"name": "r²SCAN+U (U = 2.3 eV on Co), with Bader's analysis of the density", "program": "our DFT code", "known_error": "In our tests on over 100 crystals, our DFT code's and VASP's mean charges of an element differed by 0.01 e in the median, and by about 0.3 e at most, in perchlorates, where our DFT code's match a calculation with all the electrons."}, "notes": ["A Bader charge is not an oxidation state: in a salt it's usually smaller, and in an alloy it also counts how the atoms share the space.", "Our own script averages the atoms' charges, and gives any maximum of the density on a bond between two like atoms of a non-metal or metalloid to those atoms.", "The values leave out spin–orbit coupling.", "The remaining notes are on the crystal's structure and ground state.", "In our tests on oxides, the gap in r²SCAN with a U missed measured ones by 0.5 eV on average, and was about as often too wide as too narrow.", "r²SCAN+U can choose the wrong magnetic order, or give one to a crystal that really has none."], "values": {"mean_charges_e": {"La": 2.14, "Co": 1.4, "Hf": 2.62, "O": -1.38}, "mean_basin_volumes_Å3": {"La": 17.9, "Co": 9.2, "Hf": 9.6, "O": 13.0}}, "structure": {"cell": {"a": 5.658, "b": 5.8, "c": 9.842, "beta": 124.79}, "sites": [["La", "4e", 0.2364, 0.0479, 0.7486], ["Co", "2a", 0, 0, 0], ["Hf", "2d", 0.5, 0, 0.5], ["O", "4e", 0.1566, 0.2007, 0.4506], ["O", "4e", 0.2464, 0.7085, 0.4456], ["O", "4e", 0.3518, 0.0332, 0.2535]], "relaxed_in": "r²SCAN+U (U = 2.3 eV on Co)", "starting_structure": "a calculated one from the Alexandria database"}, "ground_state": {"method": "r²SCAN+U", "program": "our DFT code", "energy_above_hull_meV_per_atom": 2, "magnetic_order": "antiferromagnetic"}, "run_times": {"this_property": ["Our DFT code, r²SCAN+U single point with Bader charges (40 atoms, 80 k-points, spin-polarised): 99 s on 16 vCPUs (AMD EPYC)."]}}